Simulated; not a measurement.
{"formula": "Cs2KAm2Si4O14", "space_group": "Cmmm", "property": "magnetic ordering temperature, exchange couplings and magnons", "method": {"name": "r²SCAN linear response, with a classical Monte Carlo", "program": "The DFT code and UppASD 6.0.2", "known_error": "Our tests had too few crystals with such spins to give its error, but a weak ferromagnet's temperature can be over ten times too high."}, "notes": ["These values belong to the calculated collinear order, which may well not be the real one, and another order would have others.", "The spins are turned slightly, with all the electrons free to relax, and the energy is mapped on E = −Σ J e·e over pairs of unit vectors, so a positive J favours parallel spins.", "The response is on a k-mesh of 343 points, with 242 empty bands and a smearing of 0.1 eV.", "The Curie–Weiss temperature is much rougher than an ordering temperature, and can have the wrong sign where couplings compete.", "An element's sites are numbered as they come in the structure.", "The remaining notes are on the crystal's structure and ground state.", "Nearly all the compounds of Am from which the hull is built are copies of like elements' compounds, so a missing competing phase is likelier than usual.", "A partly filled 5f shell has several states in r²SCAN, and a calculation can end in one that is up to 0.1 eV per atom above the lowest, with another gap and another ranking of the magnetic orders. In our tests against measurement, r²SCAN bound trivalent americium too weakly, by about 0.8 eV for each Am atom, and tetravalent by 0.4. So it can make americium divalent where it really isn't.", "r²SCAN can give a metal moments that are too large, or that the real one lacks, and can choose the wrong order."], "caution": "Some of these results are doubtful; see the notes after them.", "structure": {"cell": {"a": 8.411, "b": 11.658, "c": 7.544}, "sites": [["Cs", "4i", 0, 0.2804, 0], ["K", "2c", 0.5, 0, 0.5], ["Am", "4f", 0.25, 0.25, 0.5], ["Si", "8o", 0.1926, 0, 0.2084], ["O", "4g", 0.2491, 0, 0], ["O", "4j", 0, 0.2474, 0.5], ["O", "4k", 0, 0, 0.2103], ["O", "16r", 0.2356, 0.3849, 0.2948]], "relaxed_in": "r²SCAN", "starting_structure": "a guess, made by putting other elements into another crystal's structure, with its cell estimated from like compounds, by learned potentials and a fit to DFT's volumes"}, "values": {"curie_temperature_K": null}, "ground_state": {"method": "r²SCAN", "program": "dft", "energy_above_hull_meV_per_atom": 2, "magnetic_order": "ferromagnetic", "kind_of_order_is_decided_in_this_method": false}, "notes_on_the_results": {"notes": ["Because of the f moments of Am, none of the figures below is given as a value.", "In this calculation it is an insulator, with a gap of 0.29 eV. That is judged on a k-mesh, between whose points so narrow a gap may close. Its spins are Am 4.50 μB, with what they induce around them. The moment on O2 (0.23 μB) counts as induced, and not as a spin. Spin–orbit coupling is left out, and the functional describes the f moments of Am badly, so what follows may be far from the truth.", "The chief couplings in meV, each with the first atom's number of such neighbours: Am–Am +68.9 (2 at 4.21 Å), +0.15 (2 at 5.83 Å), −1.4 (2 at 8.41 Å), −0.03 (4 at 9.53 Å).", "All of one atom's couplings add up to: Am +135 meV. The model fades them out between 7 and 14 Å, and each sum is of the faded ones, though the chief couplings are given whole.", "This order isn't quite stable in the model, but cooling it in UppASD finds nothing that is lower by a thousandth of its energy.", "In a classical Monte Carlo (UppASD) it orders at 29 K, against 524 K in mean field. Its couplings of over a twentieth of the strongest join the spins only into chains. The Monte Carlo's figure then rests on what little holds the order together, and on the shape of the sample that was simulated, so it isn't given as a value. Whether and where the real crystal orders would also depend on quantum fluctuations and on the anisotropy, which is left out. The Curie–Weiss temperature is +524 K for these classical spins, and would be (S + 1)/S times that for quantum spins S with the same magnons.", "Magnons, by UppASD's linear spin-wave theory without anisotropy: their band is 123 meV wide, and some spins twist almost freely, at least in one direction, so no stiffness is given for the long waves.", "The remaining notes are on the crystal's structure and ground state.", "The ground state's moments on americium are the spins alone, without the orbital moments that spin–orbit coupling brings. The real moments on americium, and their order, may be quite different, or they may vanish.", "The magnetic order is undecided, since the lowest states are too close to rank with confidence.", "r²SCAN puts the filled 5f levels of americium too high and the empty ones too low, which can close a gap, and then makes its magnetic order unreliable. Such salts are usually insulators, so the real crystal may well have a gap.", "Spin–orbit coupling takes the ground state's density of states at the Fermi level from 0.03 to 0.00 per eV per atom."]}, "run_times": {"this_property": ["r²SCAN single point (23 atoms, 48 k-points, spin-polarised, light settings): 79 s on 4 vCPUs (Intel Xeon).", "r²SCAN single point with exchange couplings (23 atoms, 7×7×7 k-mesh, spin-polarised): 39 min on 32 vCPUs (Intel Xeon).", "UppASD, classical Heisenberg Monte Carlo temperature scan with the model's ground state and spin waves (2 spins and 60 couplings per cell, supercells of some thousands of spins): 30 s on 16 vCPUs (AMD EPYC).", "Together these used 21 vCPU-hours."]}}